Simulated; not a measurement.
{"step": "CNH* → CN* + H*", "face": "tetragonal MoSi₂(110)", "about": "Part of a network of reactions for the thermal atomic layer deposition of MoSi2 on itself. The slab was cut from the crystal at rev-vdW-DF2's lattice (a = 3.215, c = 7.867 Å), and is 6.8 Å thick, with its lowest 50% of atoms held and Mo and Si outermost. In rev-vdW-DF2 its surface energy is 8% above that of the lowest face that was tried, (112), at chemical potentials midway between those of the film's equilibria with its two neighbouring solids. In rev-vdW-DF2's tests of this slab with Cl, CO and an adatom, a finer k-mesh than the energies' moved an energy of adsorption by up to 0.005 eV (0.2%), a wider cell (where the site was the same) by 0.007 eV (0.3%), and more held layers by 0.04 eV (2.1%), where the percentages are of those energies' mean size. The film is taken to be this form of the crystal, though it may grow in another, or be amorphous.", "method": "Plane-wave PAW DFT in our DFT code. rev-vdW-DF2 made the structures and vibrations, from starts that learned potentials proposed, and r²SCAN+rVV10, optB88-vdW and RPBE are single points on those structures. optB88-vdW is close kin to rev-vdW-DF2, so their agreement shows little, and RPBE has no dispersion, so it binds large fragments too weakly. A star marks what is adsorbed. Each fragment is alone in its cell on a clean face, where a film that grows is crowded and rough. Energies are electronic, with no zero-point energy unless they say so. The slab is Mo28Si56, with its lowest 42 atoms held, in a cell of 1.25 nm² by 25 Å, with a dipole correction. Its k-mesh is 2×2 shifted for structures and 3×3 for energies, which are extrapolated from a Gaussian smearing of 0.2 eV. Each energy had a search for lower electronic states. rev-vdW-DF2's also tested for a magnet, and the other methods have spin only where it found one. Wavenumbers are with the slab held still, so by the reduced mass the stretch of a bond to one of its atoms is too low, by up to about half where that atom is much the lighter. Reactants and products are each at their lowest found, and apart, from runs that aren't among those timed here. Atoms count as bonded within 1.22 times the sum of their covalent radii plus 0.1 Å, and hollows of different stacking aren't told apart.", "search": "The learned potential PET-MAD began 18 scans and 40 guesses with the bonds half made, and refined the lowest, which it also tried at 24 other places. Another learned potential climbed from 32 copies of the lowest tops. DFT tried 4 of the lowest paths, and a lower one may exist. Moves between sites and conformers are taken to be faster than the step. One calculator jumped between all these structures, which is the likely cause of any warning on its trajectory's energy.", "known_errors": ["Against 15 barriers of small molecules on Ru, Rh, Ir and NiAl, derived from measurements (three are those of functionals that match molecular beams, one of them RPBE), the mean absolute error was 0.41 eV (46% of the mean size) in rev-vdW-DF2, 0.50 (55%) in r²SCAN+rVV10, 0.35 (39%) in optB88-vdW and 0.16 (18%) in RPBE. On average rev-vdW-DF2 put the 7 from the gas 0.56 eV (77%) too low, the 5 splittings on the surface 0.29 eV (31%) too low and the 3 recombinations 0.28 eV (22%) too high. In rev-vdW-DF2, 29 differences between them of over 0.2 eV (0.87 on average) were 58% off, and 86% had the right sign. So rev-vdW-DF2 missed our pass mark (0.2 eV and 25%, with differences under 50% off and 85% right in sign). RPBE met it. Trends between faces are barely tested. No measured case had a halogen, a precursor or a large ligand, or was on Mo or a silicide.", "A random 162 steps were searched again on PET-MAD alone, about three times as hard and from another seed. In rev-vdW-DF2 its top was over 0.1 eV lower (about 14% of a typical barrier) in 24, and that much higher in 11. Only 10 of the lower ones were converged saddles that lead to the products, and those were at most 0.5 eV lower.", "As a test of the program alone, VASP made r²SCAN+rVV10 single points on the same structures for 1099 steps of smaller fragments without spin. Its barriers differed from our DFT code's by a mean 0.004 eV (0.6% of their mean size), and by at most 0.03."], "outcome": "The top is a saddle that was converged on DFT's forces, with a negative curvature along its mode. DFT relaxations from its two sides gave the structures before and after it. Those could stop at 0.05 eV/Å, so either may be a shelf and no true minimum.", "top_above_the_reactants_eV": {"rev-vdW-DF2": 1.18, "r²SCAN+rVV10": 1.26, "optB88-vdW": 1.18, "RPBE": 1.13, "range": "0.13 eV, 11% of their mean size (0.08 eV without RPBE)"}, "reaction_energy_eV": {"rev-vdW-DF2": 0.33, "r²SCAN+rVV10": 0.38, "optB88-vdW": 0.37, "RPBE": 0.44, "range": "0.11 eV, 29% of their mean size (0.05 eV without RPBE)", "signs": "agree"}, "rates": {"about": "By transition-state theory, at kT/h over the highest in free energy of the top and the two sides, with no tunnelling, diffusion or count of equivalent paths. Where two fragments meet, a constant is per site, and is to be multiplied by both coverages. The adsorbate's atoms vibrate harmonically on a rigid slab, with imaginary modes and those under 50 cm⁻¹ raised to that, which understates the entropy of what is loosely bound.", "°C": [200, 300, 400], "forward": {"rev-vdW-DF2_zero_point_change_to_the_top_eV": -0.17, "rev-vdW-DF2_prefactor_over_the_top_at_300_°C_per_s": "2.4e+13", "log10_rate_constant_per_s": {"rev-vdW-DF2": [2.5, 4.5, 5.9], "r²SCAN+rVV10": [1.7, 3.8, 5.3], "optB88-vdW": [2.6, 4.5, 5.9], "RPBE": [3.0, 4.9, 6.3], "range": [1.3, 1.1, 1.0], "range_without_RPBE": [0.9, 0.7, 0.6]}}, "backward": {"rev-vdW-DF2_zero_point_change_to_the_top_eV": 0.01, "rev-vdW-DF2_prefactor_over_the_top_at_300_°C_per_s": "4.9e+12", "log10_rate_constant_per_s": {"rev-vdW-DF2": [3.5, 5.1, 6.2], "r²SCAN+rVV10": [3.2, 4.9, 6.1], "optB88-vdW": [4.0, 5.5, 6.6], "RPBE": [5.2, 6.5, 7.5], "range": [2.0, 1.6, 1.4], "range_without_RPBE": [0.8, 0.6, 0.5]}}}, "in_rev-vdW-DF2": {"apart": {"CNH*": "C to 1 Mo and 2 Si; N to 1 Mo", "CN*": "C to 1 Mo and 2 Si; N to 1 Mo and 2 Si", "H*": "H to 1 Mo"}, "along_the_path": {"before": {"eV_against_the_top_on_the_structures_mesh": -1.18, "parting_N2–H3_Å": 1.03, "bonded": "C to 1 Mo and 2 Si; N to 1 Mo"}, "top": {"eV_against_the_top_on_the_structures_mesh": 0.0, "parting_N2–H3_Å": 1.46, "bonded": "C to 1 Mo and 1 Si; N to 1 Mo; H to 1 Mo"}, "after": {"eV_against_the_top_on_the_structures_mesh": -0.48, "parting_N2–H3_Å": 2.38, "bonded": "C to 1 Mo and 1 Si; N to 1 Mo; H to 1 Mo and 1 Si"}}, "at_the_top": {"bonds_to_the_slab_Å": {"C1–Si(s)": [1.87], "C1–Mo(s)": [2.25], "N2–Mo(s)": [2.42], "H3–Mo(s)": [1.81]}, "own_bonds_Å": {"C1–N2": 1.22}, "bader_charge_e": -1.07, "bader_charges_e": {"C1": -0.03, "N2": -1.07, "H3": 0.02}, "work_function_eV": {"clean": 4.45, "with_it": 4.73}, "d_band_centre_of_the_bonded_atoms_when_clean_eV": -0.11, "largest_move_of_a_slab_atom_Å": 0.21, "wavenumbers_cm-1": "964i 134 266 314 400 478 507 1629 1753", "structure_Å": "C1 0.00 0.00 1.58; N2 0.58 0.78 2.32; H3 1.42 1.78 1.66; Si(s) -0.76 -0.93 0.15; Mo(s) 1.04 1.21 -0.02"}}, "run_times": ["a search for a fragment's poses with the learned potential PET-MAD (87 atoms): 176 s on 16 vCPUs (Intel Xeon).", "a search for a step's saddles with the learned potential PET-MAD (87 atoms): 305 s on 16 vCPUs (Intel Xeon).", "rev-vdW-DF2 search for a saddle and its ends in our DFT code, with the learned potential PET-MAD choosing the steps, 2 runs (87 atoms): 710 to 968 s each on 16 vCPUs (Intel Xeon).", "rev-vdW-DF2 relaxation of a slab in our DFT code (84 atoms): 23 s on 16 vCPUs (AMD EPYC).", "rev-vdW-DF2 single point on a slab in our DFT code, with a search for lower electronic states, 3 runs (84 to 87 atoms): 23 to 313 s each on 16 vCPUs (AMD EPYC, Intel Xeon).", "r²SCAN+rVV10 single point on a slab in our DFT code, with a search for lower electronic states, 2 runs (84 to 87 atoms): 89 to 394 s each on 16 vCPUs (AMD EPYC, Intel Xeon).", "optB88-vdW single point on a slab in our DFT code, with a search for lower electronic states, 2 runs (84 to 87 atoms): 34 to 73 s each on 16 vCPUs (AMD EPYC).", "RPBE single point on a slab in our DFT code, with a search for lower electronic states, 2 runs (84 to 87 atoms): 37 to 69 s each on 16 vCPUs (AMD EPYC).", "searches for saddles and their ends with a learned potential, and not DFT (87 atoms): 18 s on one shared H100.", "rev-vdW-DF2 force constants of an adsorbate by finite differences in our DFT code (87 atoms): 335 s on 16 vCPUs (AMD EPYC)."]}